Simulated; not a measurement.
{"film": "amorphous In–Y oxide (In:Y = 5:1)", "defect": "one added H", "series": "Added H atoms in amorphous In–Y oxide (In:Y = 5:1), from site to site", "method": "Plane-wave PAW DFT in our DFT code, at the one k-point (¼, ¼, ¼) and at the film's own fixed lattice. r²SCAN found the structures, with the middle of a smooth cutoff at 330 eV in the searches and then at 540 eV. HSE06, DD-PBE0 and HISS are single points at those structures, at 510 eV. DD-PBE0 has 1/ε∞ = 0.248 of exact exchange, by the film's calculated ε∞, and HISS is a double range-separated hybrid. An even number of electrons was relaxed without spin, and then tested for a lower magnetic state in r²SCAN, but in the hybrids only at saddles with a narrow gap. \"HSE06, relaxed\" is no single point, but has each structure converged again in HSE06. At each charge DFT relaxed starting structures about the site, and for a full shell that stayed there a learned potential proposed more. The lowest form at the site was taken, which needn't be the lowest in the cell. Where hops were searched, it then settled, step by step, into any lower minimum that it reaches with its electrons kept, either over less than 0.2 eV or, if that minimum is no hop away, by a way no higher than its lowest hop. Values are for the settled form unless they say otherwise. H was searched throughout one sphere, of radius 3.5 Å about an O, so its forms lie at different places. At +1 it's a hydroxyl. At −1 it was searched as H⁻ on metal, and separately as a hydroxyl beside two electrons that metals trap within 4.2 Å of the H, and a level takes the lower of those in each method unless it says otherwise. That second search mostly began by drawing two metals together as the O between them made way, or by making room for a lone pair on any Sn, Sb or Ge. It had no learned potential, hops or settling, so how fast its form arises is unknown, and charge 0 wasn't started from it. A hop moves an O or H by over 1.5 Å to another site, or changes what an H is bonded to. It keeps any trapped electrons at every minimum and saddle on its way, and in r²SCAN has a barrier back of at least 0.15 eV. Its barrier is r²SCAN's highest saddle over the start, with no zero-point energy or correction for images. Where it has several, those within 0.1 eV of that one were tested too, and some lower ones, as where its prefactor is large. Its rate adds the waiting time over any of them that lengthens the wait by a quarter or more in some method. An untested one may still be the slowest. A rate is along that one way, and counts no time in any minimum but the start. A hop's end may fall further. A single hop may be undone, so these aren't the activation energies of diffusion. Climbing-image nudged elastic bands (NEBs) ran towards the likeliest neighbouring minima. A saddle was sought at each hump, and any that converged was relaxed down both sides, until saddles, or NEBs with no hump, joined the two ends, or a few rounds had run. The lowest hops found are given, with each sort of end in turn. Rates are from harmonic transition-state theory with quantum modes and no thermal expansion, times Skodje and Truhlar's tunnelling factor for a parabolic barrier. A prefactor is one saddle's rate divided by exp(−barrier/kT), so it includes the zero-point energy, which the barrier leaves out. Every method's rate has r²SCAN's prefactor, in which any other mode within 15 cm⁻¹ of zero counts as 15. The modes are the whole cell's, at the lower cutoff. Structures and charges are r²SCAN's. A metal counts as bonded to O and to H within 2.65 and 2.45 Å for In and 2.95 and 2.7 Å for Y. A bond to O is broken or made if it passes that by 0.15 Å on both sides. Coordinates are in Å from the O, the vacant site, the H or the middle of two H.", "film's_making": "The film is modelled by 6 cubic and periodic cells of 150 atoms, with no surface and no hydrogen of their own. They're fully oxidised (In at +3, Y at +3), so no cation dopes them, and they have no carriers. A learned potential cooled each from a melt, at 30 K/ps from 1,900 to 700 K, at no pressure. Its cations began mixed at random, and cells so small can't show whether they would separate. 2 more of this film's cells were dropped for beginning to crystallise. r²SCAN relaxed the cells to zero pressure, though a cube keeps a shear stress, mostly of 1 to 2 GPa, and aged them: it put a vacancy (neutral, and +2) or a proton at each O, or a hydride beside each metal atom, relaxed, undid that and relaxed again, and kept forms that were over 0.04 eV lower with no O–O or metal–metal bond. A wider search can still find lower ones. A sputtered or ALD film isn't made so, and its structure may differ.", "known_errors": "A random sample of defects was repeated, across some tens of amorphous oxides of In or Sn with various other cations. At the same structures, 55 r²SCAN barriers differed in VASP by 0.04 eV (root mean square; 5% of their mean). Against the RPA at the same structures, 227 barriers differed by 14% of their mean in r²SCAN, 8% in HSE06, 7% in DD-PBE0 and 18% in HISS (root mean squares). On average r²SCAN's were 7% lower, and HISS's 7% higher. The following tests are of the same methods in amorphous In–Ga–Zn oxides, and not in this film. At 34 sites r²SCAN's search was repeated with twice the effort and another seed. Of their 50 lowest barriers, 37 stayed within 0.05 eV. The rest moved by a median of 24%, and three several-fold, mostly as the defect began in another form. At the full cutoff and with opposite finite differences, 12 hops' r²SCAN prefactors moved by 0.08 of a decade (root mean square; 20%), but the harmonic approximation itself wasn't tested. Converged again in cells eight times as large, in r²SCAN at the lower cutoff, 61 barriers moved by 0.10 eV (root mean square; 12% of their mean), and most where the defect rearranges the film widely. Nine more had saddles whose filled level lay over r²SCAN's conduction edge or within 0.3 eV of it, and at least four of those ionised. Even with their electrons kept at the defect, the nine fell by 25% on average (17% in HSE06 at those structures), and two by over 75%. ", "lab_check": "Nothing that this method gives for defects in this film has been checked against measurements. Against six measured amorphous oxides with Sn or Mg, HSE06's gaps were on average 31% too narrow, and HISS's and DD-PBE0's 12 and 15% off (root mean squares). What follows is of the same method in oxides of In, Ga and Zn alone. We found no measurement of single hops in a film, or of H⁻'s, so only H⁺'s long-range diffusion was tested. For H⁺ in crystalline In₂O₃, HSE06's diffusivity at 450 °C was 6 times the measured one, within our bar of 30 times, but its activation energy was 44% (0.21 eV) too high, which misses our bar of 25%. In amorphous InGaZnO₄, HSE06's diffusivity (a geometric mean of eight cells) was off from four measured ones by a factor of 12 (from the logarithms' root mean square), within the bar of 30, being about 12 times too low at 100 °C and 19 times too high at 400. Its activation energy was 54% (0.44 eV) over the slope through those four, which misses the bar of 25%, and the other methods' were 46 to 68% over. The search was widened after the first comparison, in which HSE06 had a factor of 14 and 61%. The four are from one study, by way of a later paper's figure, of films rich in H whose ratio we took to be 1:1:1, and don't lie on one line: deuterium's slope up to 200 °C is 0.89 eV, and H's from 300 °C is 1.29. In crystalline ZnO, where we set no bar as measured slopes disagree, HSE06's diffusivity at 300 °C was about 85 times two measured ones, which traps may lower. Models of films' anneals and transistors' drift that were built on like calculations have missed their tests against measurements.", "cell": {"atoms": "In50 Y10 O90", "side_Å": 12.67, "film's_density_g/cm³": 6.63}, "site": "cell 3, site 71, an O that was chosen at random, apart from its cell's others", "charges": [{"charge": "+1", "start": {"hydrogen_is": "a hydroxyl", "hydrogen": [{"nearest_O_Å": 0.972, "next_O_Å": 2.09, "between_those_O_Å": 2.85, "nearest_O's_metals": "In at 2.18 Å (5 O), Y at 2.49 Å (7 O), Y at 2.83 Å (8 O)", "Bader_charge_e": 0.57}]}, "search": "15 relaxations at neighbouring places, 29 NEBs and 34 saddles", "hops": [{"hop": "the proton moves to another O", "saddles_on_the_way": 2, "H_moves_Å": [3.41], "film's_change": {"furthest_move": "O by 0.57 Å", "move_over_0.5_Å": "1 O", "bonds_broken": "1 In–O", "bonds_made": "1 In–O"}, "saddle": {"its_unstable_mode_moves_most": "H", "hydrogen": [{"nearest_O_Å": 1.165, "next_O_Å": 1.33, "between_those_O_Å": 2.43, "nearest_O's_metals": "In at 2.12 Å (6 O), In at 2.13 Å (6 O), In at 2.37 Å (5 O)", "Bader_charge_e": 0.59}], "atoms_within_3.5_Å_of_the_moving_H_xyz": "H 0.00 0.00 0.00; O 0.83 -0.31 0.75; O -0.45 0.37 -1.19; In 1.53 -0.37 -1.51; O -2.51 -0.08 0.67; In 1.56 1.53 1.50; O 2.02 1.65 -0.74; Y -2.42 -0.79 -1.64; In 1.01 -1.99 2.05; O 0.02 2.93 0.80; Y -2.06 2.19 0.64; O -0.27 -3.04 0.71; In -2.11 -2.07 1.37; O 1.75 -2.49 -1.54; Y 0.38 2.97 -1.66", "imaginary_wavenumber_cm⁻¹": 939}, "end": {"hydrogen_is": "a hydroxyl", "hydrogen": [{"nearest_O_Å": 0.975, "next_O_Å": 2.3, "between_those_O_Å": 2.84, "nearest_O's_metals": "In at 2.16 Å (6 O), In at 2.16 Å (6 O), In at 2.40 Å (5 O)", "Bader_charge_e": 0.59}]}, "end_over_the_start_eV": {"r²SCAN": 0.52, "HSE06": 0.61, "DD-PBE0": 0.61, "HISS": 0.67, "HSE06, relaxed": 0.62}, "barrier_eV": {"r²SCAN": 0.74, "HSE06": 0.84, "DD-PBE0": 0.84, "HISS": 0.96, "HSE06, relaxed": 0.83}, "barrier's_range_across_methods": {"eV": 0.21, "percent_of_their_mean": 25}, "zero-point_change_eV": -0.14, "other_saddles_that_slow_it": [{"over_r²SCAN's_highest_eV": {"r²SCAN": -0.12, "HSE06": -0.25, "DD-PBE0": -0.24, "HISS": -0.35}, "imaginary_wavenumber_cm⁻¹": 422, "zero-point_change_eV": -0.02, "prefactor_THz": {"100 °C": 32.0, "250 °C": 29.0, "400 °C": 29.0}}], "rates": {"100 °C": {"prefactor_THz": 1700.0, "log10_of_the_rate_per_second": {"r²SCAN": 4.8, "HSE06": 3.9, "DD-PBE0": 3.8, "HISS": 2.3, "HSE06, relaxed": 4.1}, "range_in_decades": 2.5, "H's_rate_over_D's": 2.6}, "250 °C": {"prefactor_THz": 460.0, "log10_of_the_rate_per_second": {"r²SCAN": 7.2, "HSE06": 6.5, "DD-PBE0": 6.5, "HISS": 5.5, "HSE06, relaxed": 6.7}, "range_in_decades": 1.7, "H's_rate_over_D's": 2.1}, "400 °C": {"prefactor_THz": 240.0, "log10_of_the_rate_per_second": {"r²SCAN": 8.5, "HSE06": 8.0, "DD-PBE0": 8.0, "HISS": 7.2, "HSE06, relaxed": 8.1}, "range_in_decades": 1.3, "H's_rate_over_D's": 1.8}}, "notes": ["Its rates, and H's over D's (in r²SCAN), count the other saddle given too, while the barrier and the prefactor beside them are those of r²SCAN's highest alone. A height over it is from single points at both saddles, as the search left them, with spin tested only at a narrow gap. Relaxed HSE06 takes HSE06's."]}, {"hop": "the proton moves to another O", "saddles_on_the_way": 2, "H_moves_Å": [3.94], "film's_change": {"furthest_move": "Y by 0.92 Å", "move_over_0.5_Å": "2 Y and 1 In", "bonds_broken": "2 In–O and 2 Y–O", "bonds_made": "3 In–O"}, "saddle": {"its_unstable_mode_moves_most": "H", "hydrogen": [{"nearest_O_Å": 1.158, "next_O_Å": 1.36, "between_those_O_Å": 2.47, "nearest_O's_metals": "In at 2.24 Å (6 O), In at 2.43 Å (6 O), Y at 2.53 Å (7 O), Y at 2.64 Å (6 O)", "Bader_charge_e": 0.58}], "atoms_within_3.5_Å_of_the_moving_H_xyz": "H 0.00 0.00 0.00; O -0.92 -0.23 0.66; O 0.72 0.19 -1.14; Y -1.17 -1.08 -1.71; Y -0.90 2.40 0.90; In -0.75 -2.32 1.44; O 2.57 -0.73 0.99; In 2.70 -0.68 -1.12; O 1.27 2.67 0.97; O -2.39 0.73 -1.99; Y 1.59 2.53 -1.51; O -2.03 -2.77 -0.24; O -0.58 3.20 -1.15; In 2.82 1.22 1.67", "imaginary_wavenumber_cm⁻¹": 853}, "end": {"hydrogen_is": "a hydroxyl", "hydrogen": [{"nearest_O_Å": 0.97, "next_O_Å": 2.68, "between_those_O_Å": 3.09, "nearest_O's_metals": "In at 2.23 Å (5 O), In at 2.26 Å (6 O), Y at 2.63 Å (7 O)", "Bader_charge_e": 0.58}]}, "end_over_the_start_eV": {"r²SCAN": 0.57, "HSE06": 0.55, "DD-PBE0": 0.55, "HISS": 0.54, "HSE06, relaxed": 0.54}, "barrier_eV": {"r²SCAN": 1.03, "HSE06": 1.08, "DD-PBE0": 1.08, "HISS": 1.18, "HSE06, relaxed": 1.1}, "barrier's_range_across_methods": {"eV": 0.16, "percent_of_their_mean": 14}, "zero-point_change_eV": -0.15, "rates": {"100 °C": {"prefactor_THz": 2000.0, "log10_of_the_rate_per_second": {"r²SCAN": 1.5, "HSE06": 0.7, "DD-PBE0": 0.7, "HISS": -0.7, "HSE06, relaxed": 0.5}, "range_in_decades": 2.1, "H's_rate_over_D's": 4.5}, "250 °C": {"prefactor_THz": 540.0, "log10_of_the_rate_per_second": {"r²SCAN": 4.9, "HSE06": 4.3, "DD-PBE0": 4.3, "HISS": 3.3, "HSE06, relaxed": 4.2}, "range_in_decades": 1.5, "H's_rate_over_D's": 3.0}, "400 °C": {"prefactor_THz": 270.0, "log10_of_the_rate_per_second": {"r²SCAN": 6.8, "HSE06": 6.3, "DD-PBE0": 6.3, "HISS": 5.6, "HSE06, relaxed": 6.2}, "range_in_decades": 1.2, "H's_rate_over_D's": 2.4}}}, {"hop": "the proton moves to another O", "saddles_on_the_way": 2, "H_moves_Å": [4.55], "film's_change": {"furthest_move": "O by 0.94 Å", "move_over_0.5_Å": "1 O", "bonds_broken": "1 Y–O", "bonds_made": "2 In–O"}, "saddle": {"its_unstable_mode_moves_most": "H", "hydrogen": [{"nearest_O_Å": 0.962, "next_O_Å": 2.35, "between_those_O_Å": 3.04, "nearest_O's_metals": "In at 2.14 Å (5 O), In at 2.15 Å (6 O)", "Bader_charge_e": 0.53}], "atoms_within_3.5_Å_of_the_moving_H_xyz": "H 0.00 0.00 0.00; O -0.01 0.03 -0.96; O 0.40 -1.84 1.41; In 1.20 -1.73 -1.08; Y -0.56 0.03 2.41; In 0.66 1.97 -1.59; O -2.37 -0.81 1.04; In -2.74 0.82 -0.25; O 1.38 1.26 2.19; O -1.74 1.74 1.71; O 2.88 -0.98 -0.31; O -1.52 2.46 -1.19; O 0.98 3.22 0.06; O -0.23 -3.13 -1.25; O -2.73 -0.37 -2.02", "imaginary_wavenumber_cm⁻¹": 387}, "end": {"hydrogen_is": "a hydroxyl", "hydrogen": [{"nearest_O_Å": 0.974, "next_O_Å": 1.78, "between_those_O_Å": 2.59, "nearest_O's_metals": "In at 2.13 Å (6 O), Y at 2.40 Å (6 O), In at 2.54 Å (6 O)", "Bader_charge_e": 0.57}]}, "end_over_the_start_eV": {"r²SCAN": 0.32, "HSE06": 0.4, "DD-PBE0": 0.4, "HISS": 0.52, "HSE06, relaxed": 0.41}, "barrier_eV": {"r²SCAN": 1.28, "HSE06": 1.32, "DD-PBE0": 1.33, "HISS": 1.41, "HSE06, relaxed": 1.32}, "barrier's_range_across_methods": {"eV": 0.13, "percent_of_their_mean": 9}, "zero-point_change_eV": -0.04, "rates": {"100 °C": {"prefactor_THz": 44.0, "log10_of_the_rate_per_second": {"r²SCAN": -3.7, "HSE06": -4.2, "DD-PBE0": -4.3, "HISS": -5.4, "HSE06, relaxed": -4.3}, "range_in_decades": 1.7, "H's_rate_over_D's": 1.4}, "250 °C": {"prefactor_THz": 38.0, "log10_of_the_rate_per_second": {"r²SCAN": 1.2, "HSE06": 0.8, "DD-PBE0": 0.8, "HISS": 0.0, "HSE06, relaxed": 0.8}, "range_in_decades": 1.2, "H's_rate_over_D's": 1.3}, "400 °C": {"prefactor_THz": 36.0, "log10_of_the_rate_per_second": {"r²SCAN": 3.9, "HSE06": 3.7, "DD-PBE0": 3.6, "HISS": 3.0, "HSE06, relaxed": 3.6}, "range_in_decades": 0.9, "H's_rate_over_D's": 1.3}}}]}, {"charge": "−1", "start": {"hydrogen_is": "H on metal", "hydrogen": [{"nearest_O_Å": 2.302, "its_metals": "In at 1.82 Å (4 O), In at 1.89 Å (5 O), Y at 2.49 Å (7 O)", "Bader_charge_e": -0.45}]}, "search": "22 relaxations at neighbouring places, 21 NEBs and 34 saddles", "hops": [{"hop": "H moves among the metals", "saddles_on_the_way": 2, "at_the_highest": "a rearrangement on the way", "H_moves_Å": [3.6], "film's_change": {"furthest_move": "O by 1.77 Å", "move_over_0.5_Å": "5 O and 1 In", "bonds_broken": "3 In–O and 2 Y–O", "bonds_made": "4 In–O"}, "saddle": {"its_unstable_mode_moves_most": "O", "hydrogen": [{"nearest_O_Å": 2.33, "its_metals": "In at 1.95 Å (5 O), In at 2.14 Å (5 O), In at 2.15 Å (5 O)", "Bader_charge_e": -0.49}], "moving_O's_metals": "In at 2.09 Å (5 O), Y at 2.27 Å (7 O), Y at 2.36 Å (7 O)", "atoms_within_3.5_Å_of_the_moving_O_xyz": "O 0.00 0.00 0.00; In 1.37 -1.57 0.21; Y -2.16 -0.63 -0.29; Y -0.44 2.06 -1.08; H 2.26 -0.10 -1.07; O -1.24 0.30 -2.32; In 0.79 -0.53 -2.56; O -1.87 -0.95 1.92; O 1.15 2.61 0.48; In 1.98 1.21 1.92; O -2.46 1.85 0.00; O 1.29 1.57 -2.38; O 0.69 -2.52 -1.74; O 2.31 -0.97 1.99", "imaginary_wavenumber_cm⁻¹": 53}, "end": {"hydrogen_is": "H on metal", "hydrogen": [{"nearest_O_Å": 2.651, "its_metals": "In at 1.87 Å (5 O), Y at 2.21 Å (5 O)", "Bader_charge_e": -0.53}]}, "end_over_the_start_eV": {"r²SCAN": -0.03, "HSE06": -0.14, "DD-PBE0": -0.14, "HISS": -0.24, "HSE06, relaxed": -0.17}, "barrier_eV": {"r²SCAN": 0.4, "HSE06": 0.29, "DD-PBE0": 0.29, "HISS": 0.21}, "barrier's_range_across_methods": {"eV": 0.19, "percent_of_their_mean": 63}, "zero-point_change_eV": 0.02, "other_saddles_that_slow_it": [{"over_r²SCAN's_highest_eV": {"r²SCAN": -0.01, "HSE06": 0.13, "DD-PBE0": 0.13, "HISS": 0.25}, "imaginary_wavenumber_cm⁻¹": 89, "zero-point_change_eV": -0.01, "prefactor_THz": {"100 °C": 6.6, "250 °C": 6.6, "400 °C": 6.7}}], "rates": {"100 °C": {"prefactor_THz": 0.92, "log10_of_the_rate_per_second": {"r²SCAN": 6.6, "HSE06": 7.1, "DD-PBE0": 7.1, "HISS": 6.7}, "range_in_decades": 0.5, "H's_rate_over_D's": 1.2}, "250 °C": {"prefactor_THz": 0.93, "log10_of_the_rate_per_second": {"r²SCAN": 8.1, "HSE06": 8.6, "DD-PBE0": 8.6, "HISS": 8.4}, "range_in_decades": 0.5, "H's_rate_over_D's": 1.1}, "400 °C": {"prefactor_THz": 0.92, "log10_of_the_rate_per_second": {"r²SCAN": 9.0, "HSE06": 9.4, "DD-PBE0": 9.4, "HISS": 9.4}, "range_in_decades": 0.5, "H's_rate_over_D's": 1.1}}, "notes": ["At the saddle, a run in relaxed HSE06 failed.", "Its rates, and H's over D's (in r²SCAN), count the other saddle given too, while the barrier and the prefactor beside them are those of r²SCAN's highest alone. A height over it is from single points at both saddles, as the search left them, with spin tested only at a narrow gap."]}, {"hop": "from H on metal to a hydroxyl", "saddles_on_the_way": 1, "H_moves_Å": [1.8], "film's_change": {"furthest_move": "O by 1.56 Å", "move_over_0.5_Å": "2 O", "bonds_broken": "2 In–O and 1 Y–O", "bonds_made": "3 In–O"}, "saddle": {"its_unstable_mode_moves_most": "H", "hydrogen": [{"nearest_O_Å": 1.509, "its_metals": "In at 1.88 Å (5 O), In at 2.00 Å (4 O)", "Bader_charge_e": -0.16}], "atoms_within_3.5_Å_of_the_moving_H_xyz": "H 0.00 0.00 0.00; O -0.57 -0.94 -1.03; In 0.18 1.53 -1.08; In 0.73 0.64 1.75; In -1.06 -2.23 0.64; O 0.00 -1.17 2.54; In 2.55 -1.11 -0.65; O 2.71 0.15 0.99; O -2.41 -0.74 1.41; O 2.29 0.87 -1.58; O -1.73 2.45 -0.62; O 1.40 -2.78 -0.15; O -0.33 2.48 1.99; Y -2.73 1.60 1.31; In 0.20 -2.57 -2.26", "imaginary_wavenumber_cm⁻¹": 1027}, "end": {"hydrogen_is": "a hydroxyl", "hydrogen": [{"nearest_O_Å": 0.969, "next_O_Å": 2.55, "between_those_O_Å": 2.75, "nearest_O's_metals": "In at 2.25 Å (6 O), In at 2.30 Å (6 O)", "Bader_charge_e": 0.5}], "trapped_electrons": {"of_the_highest_filled_level": "In with 4 O has 18% (and gains 0.71 e), In with 4 O has 12% (and gains 0.41 e)", "closest_of_those_metals": "In–In at 2.82 Å, against 3.11 in the perfect film"}}, "end_over_the_start_eV": {"r²SCAN": -0.63, "HSE06": -0.7, "DD-PBE0": -0.69, "HISS": -0.54, "HSE06, relaxed": -0.7}, "barrier_eV": {"r²SCAN": 0.59, "HSE06": 0.63, "DD-PBE0": 0.64, "HISS": 0.83, "HSE06, relaxed": 0.61}, "barrier's_range_across_methods": {"eV": 0.23, "percent_of_their_mean": 36}, "zero-point_change_eV": -0.09, "rates": {"100 °C": {"prefactor_THz": 190.0, "log10_of_the_rate_per_second": {"r²SCAN": 6.3, "HSE06": 5.8, "DD-PBE0": 5.7, "HISS": 3.1, "HSE06, relaxed": 6.1}, "range_in_decades": 3.2, "H's_rate_over_D's": 3.1}, "250 °C": {"prefactor_THz": 78.0, "log10_of_the_rate_per_second": {"r²SCAN": 8.2, "HSE06": 7.9, "DD-PBE0": 7.8, "HISS": 5.9, "HSE06, relaxed": 8.0}, "range_in_decades": 2.3, "H's_rate_over_D's": 2.1}, "400 °C": {"prefactor_THz": 54.0, "log10_of_the_rate_per_second": {"r²SCAN": 9.3, "HSE06": 9.0, "DD-PBE0": 9.0, "HISS": 7.5, "HSE06, relaxed": 9.2}, "range_in_decades": 1.8, "H's_rate_over_D's": 1.8}}}]}], "note_on_the_runs": "A run of rough relaxations has up to four, with the time of all and the steps of the longest.", "run_times": ["rough r²SCAN relaxations of a search, in our DFT code, 10 runs (151 atoms): 230 to 1,422 s each on 4 vCPUs (AMD EPYC, Intel Xeon).", "rough r²SCAN bands, with their saddles and descents, in our DFT code, 50 runs (151 atoms): 114 to 7,984 s each on 4 vCPUs (AMD EPYC, Intel Xeon).", "r²SCAN saddle search and single point, in our DFT code, 5 runs (151 atoms): 233 to 1,135 s each on 8 vCPUs (AMD EPYC, Intel Xeon).", "single points in HSE06, DD-PBE0, HISS, with the search for lower states, in our DFT code, 10 runs (151 atoms): 41 to 64 s each on one H100.", "HSE06 saddle search and single point, in our DFT code, 4 runs (151 atoms): 30 to 37 s each on one H100.", "r²SCAN relaxation and single point, in our DFT code, 5 runs (151 atoms): 179 to 316 s each on 8 vCPUs (AMD EPYC, Intel Xeon).", "HSE06 relaxation and single point, in our DFT code, 5 runs (151 atoms): 21 to 27 s each on one H100.", "the whole cell's rough r²SCAN force constants, by finite differences, in our DFT code, 9 runs (151 atoms): 149 to 172 s each on one H100.", "single points in r²SCAN, HSE06, DD-PBE0, HISS, with the search for lower states, in our DFT code, 4 runs (151 atoms): 48 to 56 s each on one H100."]}